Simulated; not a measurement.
{"formula": "C3H10BF4N", "space_group": "P2_1/m", "property": "Bader charges", "method": {"name": "r²SCAN+rVV10, with Bader's analysis of the density", "program": "our DFT code", "known_error": "In our tests on over 100 crystals, our DFT code's and VASP's mean charges of an element differed by 0.01 e in the median, and by about 0.3 e at most, in perchlorates, where our DFT code's match a calculation with all the electrons."}, "notes": ["Sites are numbered by element in the order of the structure's list, and are given only where an element's atoms differ by 0.05 e or more.", "A Bader charge is not an oxidation state: in a salt it's usually smaller, and in an alloy it also counts how the atoms share the space.", "Our own script averages the atoms' charges, and gives any maximum of the density on a bond between two like atoms of a non-metal or metalloid to those atoms.", "The remaining notes are on the crystal's structure and ground state.", "In a crystal of molecules, the gap in r²SCAN+rVV10 was typically 35 to 45% narrower than by G₀W₀ in our tests."], "structure": {"cell": {"a": 5.297, "b": 8.326, "c": 7.336, "beta": 104.1}, "sites": [["C", "2e", 0.1861, 0.25, 0.0791], ["C", "4f", 0.0682, 0.6024, 0.7372], ["H", "2e", 0.0203, 0.25, 0.9578], ["H", "2e", 0.244, 0.25, 0.3655], ["H", "4f", 0.0579, -0.0014, 0.2684], ["H", "4f", 0.1427, 0.6095, 0.612], ["H", "4f", 0.2278, 0.5975, 0.8626], ["H", "4f", 0.3026, 0.1426, 0.0794], ["B", "2e", 0.4773, 0.25, 0.7074], ["N", "2e", 0.0859, 0.25, 0.2518], ["F", "2e", 0.2049, 0.25, 0.6624], ["F", "2e", 0.5578, 0.25, 0.5368], ["F", "4f", 0.4268, 0.6128, 0.189]], "relaxed_in": "r²SCAN+rVV10", "starting_structure": "a measured one from the Crystallography Open Database"}, "values": {"mean_charges_e": {"C": 0.25, "H": 0.13, "B": 2.52, "N": -1.09, "F": -0.86}, "charges_of_unlike_sites_e": {"H1": 0.09, "H2": 0.49, "H3": 0.09, "H4": 0.09, "H5": 0.08, "H6": 0.09}, "mean_basin_volumes_Å3": {"C": 9.3, "H": 5.4, "B": 1.0, "N": 8.9, "F": 15.8}}, "ground_state": {"method": "r²SCAN+rVV10", "program": "our DFT code", "energy_above_hull_meV_per_atom": 76, "magnetic_order": "none"}, "notes_on_the_results": {"notes": ["The remaining notes are on the crystal's structure and ground state.", "Its volume ends 6% smaller than in the measured structure from which it began. The calculation leaves out thermal and zero-point expansion."]}, "run_times": {"this_property": ["Our DFT code, r²SCAN+rVV10 single point with Bader charges (38 atoms, 126 k-points): 19 s on 16 vCPUs (Intel Xeon)."]}}